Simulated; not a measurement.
{"series": "Mo(CH3NCH2)* → Mo* + CH3NCH2* on Mo₃Si(110)", "what_changes": "the layer that covers the face", "about": "These values are gathered from the members' own records, and the series may have further members that aren't given here. A pair of members is compared in the methods that have both. The methods disagree on it if two put it in opposite orders, each by more than any stated margin, and it's otherwise too close to tell if one is within that margin. Signs are counted likewise. A percentage is null where the mean size is within the margin. Agreement between methods doesn't show that they're right.", "quantities": [{"quantity": "the top above the reactants, in eV", "methods_and_checks": ["Plane-wave PAW DFT. rev-vdW-DF2 made the structures and vibrations, from starts that learned potentials proposed, and r²SCAN+rVV10, optB88-vdW and RPBE are single points on those structures. optB88-vdW is close kin to rev-vdW-DF2, so their agreement shows little. RPBE has no dispersion, so it binds large fragments too weakly, to the slab and to each other. A star marks what is adsorbed. Energies are electronic, with no zero-point energy unless they say so. PET-MAD ran with D3 dispersion. A covered cell keeps its whole layer, and no barrier to getting through that is counted. Against 15 barriers of small molecules on Ru, Rh, Ir and NiAl, derived from measurements (three are those of functionals that match molecular beams, one of them RPBE), the mean absolute error was 0.41 eV (46% of the mean size) in rev-vdW-DF2, 0.50 (55%) in r²SCAN+rVV10, 0.35 (39%) in optB88-vdW and 0.16 (18%) in RPBE. On average rev-vdW-DF2 put the 7 from the gas 0.56 eV (77%) too low, the 5 splittings on the surface 0.29 eV (31%) too low and the 3 recombinations 0.28 eV (22%) too high. In rev-vdW-DF2, 29 differences between them of over 0.2 eV (0.87 on average) were 58% off, and 86% had the right sign. So rev-vdW-DF2 missed our pass mark (0.2 eV and 25%, with differences under 50% off and 85% right in sign). RPBE met it. Trends between faces are barely tested. No measured case had a halogen, a precursor or a large ligand, or was on Mo or a silicide. That check is of clean faces. Among spectators only two values were checked, water's binding among O on Ru and CO's barrier to burning among O on Rh (with 0.44 of a layer, against the measured 0.5), and the mean absolute error was 0.18 eV (20% of the mean size) in rev-vdW-DF2, 0.33 (37%) in r²SCAN+rVV10, 0.18 (21%) in optB88-vdW and 0.27 (30%) in RPBE. These are too few for a pass."], "members": [{"member": "none", "rev-vdW-DF2": 1.09, "r²SCAN+rVV10": 1.17, "optB88-vdW": 1.05, "RPBE": 1.16}, {"member": "Si*, 24 in the cell, or 17.7 a nm²", "note": "On the lowest proposed path DFT couldn't converge this step's saddle, so the barrier is only an estimate, which may be too high or too low. Its own record lists doubts.", "rev-vdW-DF2": 1.6, "r²SCAN+rVV10": 1.63, "optB88-vdW": 1.63, "RPBE": 1.44}], "agreement": {"margin": 0.05, "all methods but RPBE": {"on_each_member's_sign": {"agree": 2, "disagree": 0}, "on_each_pair's_order": {"agree": 1, "disagree": 0}}, "all methods": {"on_each_member's_sign": {"agree": 2, "disagree": 0}, "on_each_pair's_order": {"agree": 1, "disagree": 0}}, "r²SCAN+rVV10 against rev-vdW-DF2": {"on_each_member's_sign": {"agree": 2, "disagree": 0}, "on_each_pair's_order": {"agree": 1, "disagree": 0}, "mean_difference": 0.055, "mean_absolute_difference_as_percent_of_the_mean_size": 4.1, "mean_absolute_difference_in_changes_between_members_as_percent_of_their_mean_size": 9.8}, "optB88-vdW against rev-vdW-DF2": {"on_each_member's_sign": {"agree": 2, "disagree": 0}, "on_each_pair's_order": {"agree": 1, "disagree": 0}, "mean_difference": -0.005, "mean_absolute_difference_as_percent_of_the_mean_size": 2.6, "mean_absolute_difference_in_changes_between_members_as_percent_of_their_mean_size": 13.7}, "RPBE against rev-vdW-DF2": {"on_each_member's_sign": {"agree": 2, "disagree": 0}, "on_each_pair's_order": {"agree": 1, "disagree": 0}, "mean_difference": -0.045, "mean_absolute_difference_as_percent_of_the_mean_size": 8.6, "mean_absolute_difference_in_changes_between_members_as_percent_of_their_mean_size": 45.1}}}]}